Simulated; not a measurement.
{"formula": "VMo5Cr4", "space_group": "P4/mmm", "property": "magnetic ground state among collinear orders", "method": {"name": "r²SCAN", "program": "dft", "known_error": "On metals of V to Ni other than oxides and halides in our tests, it told rightly whether a magnet has a net moment or is an antiferromagnet in 82 of 96, made strong magnets' net moments 14% too large on average, and gave moments to 13 of 22 that have no magnetic order. Its competing phases and elements may have used any of our builds. Put on one zero, their energies agreed within 0.13 meV per atom in nine of ten, but about one magnetic run in fifty ended in another state."}, "notes": ["The moments are spins alone, and a site's is that within a sphere whose radius is about 0.4 of its atom's shortest bond.", "A label such as Mo1 counts that element's sites, in the structure's order.", "The polarisation is averaged over about 0.1 eV.", "Moments that are too large can reverse the polarisation's sign, as they do in iron.", "r²SCAN puts the magnetic metals Cr, Fe and Co too low in energy beside many of their compounds, so one that has been made can seem unstable, most of all where that element is among its competing phases.", "In our tests r²SCAN made most magnetic metals' net moments too large, a few by over half. A weak moment can be several times too large, and even a large one may not be real."], "caution": "Some of these results are doubtful; see the notes after them.", "structure": {"cell": {"a": 3.019, "c": 15.103}, "sites": [["V", "1a", 0, 0, 0], ["Mo", "1d", 0.5, 0.5, 0.5], ["Mo", "2h", 0.5, 0.5, 0.1022], ["Mo", "2h", 0.5, 0.5, 0.3011], ["Cr", "2g", 0, 0, 0.2017], ["Cr", "2g", 0, 0, 0.4005]], "relaxed_in": "r²SCAN", "starting_structure": "a calculated one from the Alexandria database"}, "values": {"magnetic_order": "ferrimagnetic", "kind_of_order_is_decided_in_this_method": false, "net_moment_μB_per_formula_unit": 1.01, "magnetisation_T": 0.086, "site_moments_μB": {"V": 0.41, "Mo1": -0.42, "Mo2": -0.29, "Mo3": -0.4, "Cr1": 0.64, "Cr2": 0.71}, "spin_polarisation_at_fermi_level_percent": 4, "list_of_orders": [{"order": "the ground state's order (spins opposed in all of the Cr1–Mo3 pairs at 2.61 Å)", "energy_meV_per_magnetic_atom": 0}, {"order": "no moments", "energy_meV_per_magnetic_atom": 4.7}]}, "ground_state": {"method": "r²SCAN", "program": "dft", "energy_above_hull_meV_per_atom": 161}, "notes_on_the_results": {"notes": ["By their coarse meshes of k-points, the list's energies can be several meV off.", "The magnetic order is undecided, since the lowest states are too close to rank with confidence. One of them has no moments, and the values are for another. Spins are opposed in all of the Cr1–Mo3 pairs at 2.61 Å and in all of the Cr2–Mo3 pairs at 2.61 Å. DFT often gives a metal weak moments that the real one lacks, so this one's may not be real.", "This is the lowest state found from 94 collinear starts. The list's distances and energies, per magnetic atom, are from rougher runs with fewer k-points, on the structure relaxed from parallel spins. Some spins of a parallel start turned over by themselves, so there is no relaxed parallel state to compare with. The atoms that count as magnetic here are all of the V, 3/5 of the Mo and all of the Cr."]}}